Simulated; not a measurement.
{"formula": "Cu2BeSnTe4", "space_group": "I-4", "property": "infrared spectrum", "method": {"name": "r²SCAN+rVV10, from the harmonic vibrations at Γ and the Born charges, with the response to a field in r²SCAN", "program": "dft", "known_error": "In our tests of r²SCAN on 200 measured infrared and Raman lines of 41 crystals, half of the frequencies were within 1.6% and nine in ten within 7%, soft ones worst, but no intensity was compared with a measurement."}, "notes": ["By symmetry, the optical modes are 3A, seen in Raman spectra alone; and 6B + 6E, seen in both Raman and infrared spectra.", "Only a few kinds of bond are examined in naming a mode's motion, so it may also stretch others.", "The lines are at their harmonic, transverse frequencies. Stability away from Γ wasn't calculated. Intensities are areas, averaged over directions and for a mole of the formula as it's written. A relative one has the largest as 100, and is null where symmetry forbids the line. Brackets give the direction of the field that is absorbed. Only the main shares of the kinetic energy are given.", "The remaining notes are on the crystal's structure and ground state.", "The ground state's two gaps alone don't show whether spin–orbit coupling has inverted the bands.", "r²SCAN+rVV10 puts Cu's and Ag's filled d levels too high, so such a compound's gap is typically 0.6 to 1.1 eV too narrow, and can close.", "With spin–orbit coupling a gap in r²SCAN+rVV10 is usually too narrow, unless the bands are inverted, so it needn't be nearer the real one than the gap without."], "caution": "Some of these results are doubtful; see the notes after them.", "values": {"infrared_active_lines": 12, "strongest_line_cm-1": null}, "structure": {"cell": {"a": 5.992, "c": 11.874}, "sites": [["Cu", "2a", 0, 0, 0], ["Cu", "2c", 0, 0.5, 0.25], ["Be", "2b", 0, 0, 0.5], ["Sn", "2d", 0, 0.5, 0.75], ["Te", "8g", 0.2251, 0.259, 0.3866]], "relaxed_in": "r²SCAN+rVV10", "starting_structure": "a calculated one, made by putting other elements into a structure from the Materials Project or the Crystallography Open Database and relaxing it with the learned potential PET-OMat"}, "ground_state": {"method": "r²SCAN+rVV10", "program": "dft", "energy_above_hull_meV_per_atom": 15, "magnetic_order": "none"}, "notes_on_the_results": {"notes": ["In r²SCAN+rVV10 the gap is only 0.26 eV, under the 0.3 eV that we ask of an infrared spectrum. So the spectrum's numbers are only as calculated, and none but the number of lines counts as a value.", "The Born charges, as means over directions and each element's atoms, are 0.76 for Cu, 1.44 for Be, 2.67 for Sn and −1.40 for Te. A line's dipole needn't follow from the mean Born charges, since their principal values run from 0.47 to 1.24 for Cu and from −1.93 to −0.87 for Te.", "Spin–orbit coupling more than halves the gap in r²SCAN+rVV10, so these values, which leave it out, may be far off."]}, "run_times": {"this_property": ["r²SCAN+rVV10 finite-difference Γ-point phonons with their ground state (8 atoms, 200 k-points): 2.2 min on 16 vCPUs (Intel Xeon).", "r²SCAN DFPT permittivity and Born charges with their ground state (8 atoms, 200 k-points, further k-points of its own for the field's response): 9.4 min on 4 vCPUs (Intel Xeon Platinum 8488C).", "Together these used 73 vCPU-minutes."]}}